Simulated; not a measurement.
{"formula": "Ba3ZnSb2O9", "space_group": "P6_3/mmc", "property": "barrier to an ion's migration", "of": {"ion": "Zn", "charge": 2, "mechanism": "interstitial", "path": "the easiest"}, "method": {"name": "HSE06 in a supercell, on paths from nudged elastic bands in the learned potential PET-MAD", "program": "The DFT code, with UPET 0.3.1 and ASE 3.30 for the paths", "known_error": "In our tests on 21 barriers of charged defects in insulators, nearly all of them vacancies, HSE06 missed the measured one by 0.16 eV on average and was too low in 17, where r²SCAN missed by 0.13 eV."}, "notes": ["The barrier is the least energy, above the lowest form of one isolated interstitial, at which the hops that were found join into an endless path. The energy to make the interstitial, its binding to other defects, and zero-point motion are left out.", "The supercell has 90 atoms and repeats every 10.2 Å, with the crystal's lattice held. The interstitial is made by adding Zn²⁺, against a uniform background charge, so no polaron goes with it. The lattice is r²SCAN's, and HSE06's own could give another barrier. The potential has no notion of charge, so its own energies may be those of another charge.", "The potential's own figures, the hops' lengths and the size corrections come from structures that the learned potential PET-MAD relaxed and DFT didn't. The potential was trained on r²SCAN, and has no notion of charge.", "Each energy has its own size correction, for the strain between the defect and its periodic copies, which the potential finds in a cell of 270 atoms. By a sum over point charges, the charge's interaction with its copies makes the barrier too low by about 0.4 eV divided by the static permittivity, which wasn't calculated.", "HSE06 samples the supercell's whole zone with one special k-point.", "DFT starts each form from the potential's structure, and can relax it into another, so two forms with one energy in DFT may have become the same.", "The search follows a limited number of forms and hops, and can miss a lower path.", "Fixed settings of the search for hops, unless a run says otherwise: BFGS relaxes the defect's forms to 0.015 eV/Å or for 150 steps, whichever comes first. Each hop is first relaxed halfway along, in up to 5 of the roomiest ways past the atoms in between. Only hops that may bear on a barrier, and a few more, get a band, by one of those ways. Another way gets one only if its middle lies below that band's top, so a lower way can be missed. A band starts with 5 to 9 images between its ends, and has springs of 1 eV/Å² and the improved tangent. FIRE moves it to 0.3 eV/Å or for 25 steps, and then, with its top image climbing and looser limits for the others, to 0.04 eV/Å or for 80 steps. A band that passes a resting place is split there. A top image that hasn't settled is then moved on its own, by BFGS. A hop is given up if its ends relax to other places, if over 0.12 eV/Å is left on its top image, or if an atom jumps over 2.2 Å between images. In a larger cell BFGS relaxes each form and saddle to 0.01 eV/Å or for 110 steps, with a saddle kept from moving along its unstable mode, or along its band if none is found. It counts as lost there if its fastest atom's distance to one of its 4 nearest neighbours changes by over 0.3 Å. Any band still running 120 minutes into the search is stopped, and so is any relaxation at 180 minutes.", "Fixed settings of the denser bands in PET-MAD: up to 12 hops that still have no saddle, and may decide the easiest path or the barrier that was asked for, get such bands from two starts, and keep the lower. Those have 7 to 35 images between their ends, whatever number the run has set, and springs of 5 eV/Å². FIRE moves them whole for up to 250 steps, and only then do their top images climb, by BFGS. They are given up 220 minutes into the search, and in this potential the search's other two limits on time are 180 minutes longer than usual.", "Fixed settings of DFT's correction of a hop: it takes up to 10 quasi-Newton steps, which start from the potential's force constants and move no atom over 0.2 Å. They end once the next is predicted to change the energy by under 0.02 eV, or 0.06 after the last that is allowed, and that change is added. A saddle whose first forces reach 0.15 eV/Å (rms) is also tested by a step off it, if any step is left. HSE06 takes its own such steps after the semilocal functional's, from that one's geometry and force constants wherever it has settled the cell.", "The values leave out spin–orbit coupling.", "The remaining notes are on the crystal's structure and ground state.", "The gap in r²SCAN is typically 20 to 30% too narrow, by our tests."], "caution": "Some of these results are doubtful; see the notes after them.", "structure": {"cell": {"a": 5.865, "c": 14.493}, "sites": [["Ba", "2b", 0, 0, 0.25], ["Ba", "4f", "1/3", "2/3", 0.088], ["Zn", "2a", 0, 0, 0], ["Sb", "4f", "1/3", "2/3", 0.6516], ["O", "6h", 0.5185, 0.037, 0.25], ["O", "12k", 0.1693, 0.3386, 0.5841]], "relaxed_in": "r²SCAN", "starting_structure": "a measured one from the Crystallography Open Database"}, "values": {"barrier_eV": 0.28, "path_crosses_the_crystal": "in the ab plane", "hops_calculated_in_DFT": [{"between": "form B and form C", "atoms_move_by_Å": [2.07, 1.19], "saddle_above_the_lowest_form_eV": 0.28}], "energy_above_the_lowest_form_eV": {"form B": 0.0, "form A": 0.02, "form C": 0.23}, "neighbours_of_the_ion_that_moves_farthest": {"at_the_limiting_saddle": "3 O at 1.81 to 1.93 Å and 1 Zn at 2.59 Å", "nearest_other_atom_there": "Ba at 2.74 Å", "nearest_O_there_had_they_not_moved": "1.54 to 2.53 Å"}, "size_correction_in_the_barrier_eV": -0.15, "by_the_learned_potential_alone": {"barrier_eV": 0.39, "energies_along_the_limiting_hop_without_size_correction_eV": [0.03, 0.17, 0.26, 0.33, 0.51, 0.26, 0.11], "limiting_hop_bows_by_Å": 0.2}}, "ground_state": {"method": "r²SCAN", "program": "dft", "energy_above_hull_meV_per_atom": 0, "magnetic_order": "none"}, "notes_on_the_results": {"notes": ["As the potential relaxes it, without DFT, the interstitial can rest in several forms. Form A is at (0.33, 0.67, 0.25), with 3 O at 1.83 Å. Form B, which is 0.07 eV higher, is a pair of Zn atoms 2.38 Å apart, in place of one on a site of Zn. Form C, which is 0.25 eV higher, is at (0.00, 0.50, 0.00), with 4 O at 1.97 Å, 2 Ba at 2.72 Å and 2 Sb at 2.82 Å. Form D, which is 0.56 eV higher, is at (0.17, 0.35, 0.18), with 4 O at 1.97 to 2.01 Å and 2 Ba at 2.65 to 2.70 Å.", "The potential's figures are counted from its own lowest form, which it puts 0.07 eV below the one that is lowest in HSE06.", "For comparison, r²SCAN by the DFT code puts the limiting saddle 0.33 eV above the same form of the interstitial, with the same correction for the cell's size, where HSE06 has 0.28. r²SCAN's forces were already small for the interstitial, which it left as the potential had relaxed it.", "On the interstitial as the potential had relaxed it, HSE06 found forces of 0.28 eV/Å (rms), and took 1 step, which moved atoms by up to 0.05 Å. On the saddle as r²SCAN had relaxed it, HSE06 found forces of 0.24 eV/Å (rms), and took 1 step, which moved atoms by up to 0.06 Å.", "Of 12 candidate hops, the potential has a finished band for 8. The search dropped 4 of the 12 beforehand, for lying over about 5 eV halfway or for sliding to another resting place. With no correction for the cell's size, it has the limiting hop's top at 0.51 eV. The lowest hops that this calculation left to the potential are one from form B to form B, in which the interstitial only turns in place, 2 atoms moving by 1.37 and 1.37 Å, with its top at 0.61 eV; one from form D to form D, of 3.08 Å along a, at 0.64 eV; one from form B to form D, in which 2 atoms move together, by 2.31 and 1.19 Å, at 0.65 eV.", "HSE06's barrier was sought only for the easiest path. In the semilocal functional, the easiest path takes 0.33 eV, and joining hops into one network in all three directions takes 0.75 eV without a size correction, by a calculation that rests partly on structures which only the potential relaxed.", "In the supercell the potential has 0.51 eV for the saddle that limits its own easiest path, and on the same structures, with no atom moved, a second potential, PET-OMat, has 0.51 eV."]}, "run_times": {"this_property": ["HSE06 single point, 10 runs: from 28 s (30 atoms, 9 k-points) to 2.0 min (91 atoms, 1 k-point, charged cell) on 16 vCPUs (Intel Xeon), summing to 15 min.", "r²SCAN single point, 6 runs: from 9 s (30 atoms, 9 k-points) to 70 s (91 atoms, 1 k-point, charged cell) on 4 vCPUs (Intel Xeon), summing to 4.7 min.", "The learned potential PET-MAD, relaxations and nudged elastic bands for an interstitial's hops, then single points of the smaller cell in PET-OMat (91 atoms, at least 8 paths, minima and saddles relaxed again with 271 atoms): 31 min on 16 vCPUs (Intel Xeon).", "The learned potential PET-MAD, finite-difference Hessian to precondition DFT's steps, 4 runs (91 atoms): 2.4 to 2.5 min each on 4 vCPUs (AMD EPYC), summing to 9.8 min.", "Together these used 13 vCPU-hours."]}}